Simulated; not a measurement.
{"formula": "Rb4YNp3S8", "space_group": "R-3m", "property": "relaxed structure and formation energy", "method": {"name": "r²SCAN+rVV10", "program": "dft", "known_error": "On compounds of Pa to Cm in our tests, with or without rVV10, it missed over 50 measured formation enthalpies by 0.07 to 0.08 eV per atom and 147 volumes by 2.2% on average."}, "notes": ["A learned potential took the relaxation's first steps, and DFT finished it. No distortion of lower symmetry was looked for, except any that an order of spins or orbitals brings, so the crystal may be unstable against one.", "The values with spin–orbit coupling rest on a further run, with no atom moved and the spins started along c. All the others leave it out. With Pa to Cm we haven't tested the coupling's effect on the formation energy against measurement, and it can differ much between functionals and between programs.", "The hull is built from a list of measured and predicted phases of these elements, in the same method. Most of those were relaxed by a learned potential and then loosely by DFT, which in a few left the potential's cell as it was.", "In our tests the cohesive energies of 22 transition metals missed by 0.4 eV per atom on average, and a compound carries its elements' errors in proportion.", "In our tests the cohesive energies of Th to Cm missed by up to 1 eV per atom.", "A label such as Rb1 counts that element's sites, in the structure's order.", "The formation energy is relative to bcc Rb, hcp Y (ferromagnetic in r²SCAN+rVV10, unlike the real metal; the moments lower that metal by about 40 meV per Y atom), α-Np and orthorhombic S₈.", "Our list of phases has no other structure of this formula, so none was compared.", "A partly filled 5f shell has several states in r²SCAN, and a calculation can end in one that is up to 0.1 eV per atom above the lowest, with another gap and another ranking of the magnetic orders.", "The moments on neptunium are the spins alone, without the orbital moment, which opposes the spin and is usually as large or larger. The real moments on neptunium, and their order, may be quite different, or they may vanish.", "Neptunium has no stable isotope, so this crystal is radioactive.", "Its two gaps alone don't show whether spin–orbit coupling has inverted the bands.", "With spin–orbit coupling a gap in r²SCAN+rVV10 is usually too narrow, unless the bands are inverted, so it needn't be nearer the real one than the gap without.", "r²SCAN+rVV10 can choose the wrong magnetic order, or give one to a crystal that really has none."], "caution": "Some of these results are doubtful; see the notes after them.", "structure": {"cell": {"a": 8.287, "c": 22.776}, "sites": [["Rb", "3a", 0, 0, 0], ["Rb", "9e", 0.5, 0, 0], ["Y", "3b", 0, 0, 0.5], ["Np", "9d", 0.5, 0, 0.5], ["S", "6c", 0, 0, 0.2322], ["S", "18h", 0.1637, 0.8363, 0.5652]], "relaxed_in": "r²SCAN+rVV10", "before_relaxation": {"source": "a calculated one from the Alexandria database", "space_group": "R-3m", "cell": {"a": 8.238, "c": 23.02}, "sites": [["Rb", "3a", 0, 0, 0], ["Rb", "9e", 0.5, 0, 0], ["Y", "3b", 0, 0, 0.5], ["Np", "9d", 0.5, 0, 0.5], ["S", "6c", 0, 0, 0.2294], ["S", "18h", 0.166, 0.834, 0.564]]}}, "values": {"formation_energy_eV_per_atom": -1.989, "energy_above_hull_meV_per_atom": 0, "cohesive_energy_eV_per_atom": 4.93, "band_gap_eV": 0.58, "density_g_per_cm3": 5.14, "volume_Å3_per_atom": 28.22, "magnetic_order": "ferromagnetic", "kind_of_order_is_decided_in_this_method": false, "net_moment_μB_per_formula_unit": 12.0, "formation_energy_with_spin_orbit_eV_per_atom": -1.953, "band_gap_with_spin_orbit_eV": 0.35, "dimensions_of_bonding": 3, "is_polar": false, "nearest_neighbours_Å": {"Y–S": 2.78, "Np–S": 2.82, "Rb–S": 3.31}, "neighbours": {"Rb1": "6 S at 3.36 Å [RbS₆ octahedron, angles 78 to 102°]", "Rb2": "6 S (4 at 3.31 and 2 at 3.32 Å) [RbS₆ octahedron, angles 76 to 104°]", "Y": "6 S at 2.78 Å [YS₆ octahedron, angles 86 to 94°]", "Np": "6 S (2 at 2.82 and 4 at 2.83 Å) [NpS₆ octahedron, angles 84 to 96°]", "S1": "3 Np at 2.82 Å and 3 Rb at 3.32 Å", "S2": "1 Y at 2.78 Å, 2 Np at 2.83 Å and 3 Rb (2 at 3.31 and 1 at 3.36 Å)"}, "lowest_mixture_of_other_formulas": [{"formula": "RbNpS2", "space_group": "R-3m", "share_of_atoms": 0.75, "formation_energy_eV_per_atom": -1.922, "structure_is_from": "Alexandria"}, {"formula": "RbYS2", "space_group": "R-3m", "share_of_atoms": 0.25, "formation_energy_eV_per_atom": -2.182, "structure_is_from": "the Materials Project"}], "energy_above_that_mixture_meV_per_atom": -2}, "notes_on_the_results": {"notes": ["Through its 6 S, Y shares edges with 6 Np. Through its 6 S, Np shares edges with 2 Y and 4 Np. That count leaves out Rb.", "The magnetic order is undecided, since the lowest states are too close to rank with confidence.", "The gap depends on the order: in r²SCAN+rVV10 and on the same k-points, another state, with opposed spins and no net moment, has a gap that is 0.14 eV wider.", "Whether the band gap is direct is left open, since the calculated cell is nearly 4 copies of a smaller one, whose bands it folds together. r²SCAN puts the filled 5f levels of neptunium too high and the empty ones too low, so the real gap may be much wider than r²SCAN's.", "A run with spin–orbit coupling can settle in several states, so it was started both afresh and from the saved density of a run without the coupling. The start from the density gives the values with the coupling, since it ended 17 meV per Np atom below the fresh start, which had a gap of 0.24 eV. These starts can't rule out a still lower state. Each run that read the density was on the DFT code, and its time includes a repeat of the run that saved it."]}, "run_times": {"relaxation_and_ground_state": ["The learned potential PET-OMat, first guess at the structure, which DFT may not use (16 atoms): 9 s on 4 vCPUs (AMD EPYC).", "r²SCAN+rVV10 single point, 3 runs (16 atoms, spin-polarised): from 64 s (3×3×3 k-mesh, light settings) to 4.0 min (25 k-points) on 4 vCPUs (Intel Xeon), summing to 6.3 min.", "r²SCAN+rVV10 single point, 10 runs (spin-polarised): from 26 s (16 atoms, 3×3×3 k-mesh, light settings) to 9.3 min (64 atoms, 16 k-points, light settings) on 16 vCPUs, summing to 30 min.", "r²SCAN+rVV10 relaxation (16 atoms, 50 k-points, spin-polarised, 6 steps): 6.1 min on 16 vCPUs (Intel Xeon).", "r²SCAN+rVV10 single point with band energies, 3 runs (16 atoms, spin-polarised): from 56 s (3×3×3 k-mesh, bands at 10 k-points) to 2.7 min (98 k-points, bands at 3 k-points) on 16 vCPUs (Intel Xeon), summing to 5.9 min.", "r²SCAN+rVV10+SOC single point with band energies, 2 runs (16 atoms, 3×3×3 k-mesh): 10 min (bands at 10 k-points) and 14 min (with a search for the band edges over many further k-points) on 16 vCPUs (Intel Xeon).", "r²SCAN+rVV10+SOC single point with band energies, 2 runs (16 atoms, 3×3×3 k-mesh): 20 min (bands at 10 k-points) and 43 min (with a search for the band edges over many further k-points) on 4 vCPUs (Intel Xeon).", "Together these used 22 vCPU-hours."]}}